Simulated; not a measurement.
{"formula": "Rb2TbScTe4", "space_group": "P2/m", "property": "point defect", "of": {"defect": "Sc on Tb's site"}, "method": {"name": "r²SCAN+rVV10 supercell at one k-point, searched from several starting structures in PBEsol, corrected for its size, and set against HSE06's band edges", "program": "VASP 6.6.1, with our DFT code for the band edges and the permittivity, and pydefect 0.10.1 for the correction"}, "notes": ["Charges from +2 to −2 were calculated, in a supercell of 48 atoms whose images lie 9.8 Å apart. There, at one mean-value k-point, away from Γ, VASP relaxed 15 defect structures with PBEsol, and then, with r²SCAN+rVV10, the best at each charge that the defect held. A relaxation stops, often at its first step in the second functional, once it is predicted to gain under 4 meV more in the first or 8 meV in the second, and that gain is counted. One that runs out of steps may have up to 50 meV left. The size correction (after Kumagai and Oba) uses a static permittivity of 7.8 to 15.7 by axis.", "Where Sc has a partly filled d or f shell, its levels are less sure, since r²SCAN misplaces such a shell.", "An electron that might trap itself beside it wasn't sought. Only the nearest neighbours are listed, so longer bonds may be left out.", "The remaining notes are on the crystal's structure and ground state.", "Tb is calculated as trivalent, with its 4f electrons held in the core, so their moment and levels are left out. Its PAW file is pslibrary's, regenerated with an added f projector that was set by agreement with VASP.", "The gap in r²SCAN+rVV10 is typically 20 to 30% too narrow, by our tests."], "values": {"host_band_gap_eV": 1.72, "stable_charges": [0], "transition_levels": [], "formation_energy_with_fermi_level_at_valence_band_top_eV": {"0": -0.08}, "formation_energy_with_fermi_level_in_mid_gap_eV": -0.08, "growth_for_these_energies": {"favours_the_defect": "most", "chemical_potentials_from_elements_at_0_K_eV": {"Sc": 0.0, "Tb": -0.73}, "in_equilibrium_with": ["the phases into which the crystal would decompose, in its place", "solid RbScTe₂ (structure by analogy)", "solid RbTbTe₂ (structure by analogy)"]}}, "structure": {"cell": {"a": 7.626, "b": 4.399, "c": 8.792, "beta": 106.77}, "sites": [["Rb", "1a", 0, 0, 0], ["Rb", "1e", 0.5, 0.5, 0], ["Tb", "1f", 0, 0.5, 0.5], ["Sc", "1g", 0.5, 0, 0.5], ["Te", "2m", 0.2438, 0, 0.6996], ["Te", "2n", 0.2789, 0.5, 0.3059]], "relaxed_in": "r²SCAN+rVV10", "starting_structure": "a calculated one from the Alexandria database"}, "ground_state": {"method": "r²SCAN+rVV10", "program": "our DFT code", "energy_above_hull_meV_per_atom": 8, "magnetic_order_without_4f_moments": "none"}, "notes_on_the_results": {"notes": ["Aligned by the mean electrostatic potential, HSE06's valence-band top lies 0.19 eV below r²SCAN+rVV10's, and its conduction-band bottom 0.24 eV above r²SCAN+rVV10's, whose gap is 1.28 eV with the supercell's settings. Spin–orbit coupling is left out, and may narrow that gap by up to a few tenths of an eV. The 4f electrons of Tb are held in the core, so any band edge, level or trapping that they would bring is left out. Unless it is said below, a deep level stays put while those edges move, so its depth changes by that edge's shift.", "The defect is neutral at every Fermi level, with no level in the gap.", "At a charge of 0, it has 6 Te at 2.97 Å, where Tb had 6 Te at 3.08 Å.", "These energies put the crystal 8 meV per atom above its competing phases of other formulas, which is within the functional's error, so it is taken as level with them, which narrows the chemical potentials' range or fixes them.", "When neutral it costs about nothing, so it mixes freely with the host."], "on_the_method": {"known_error": "This sort of defect wasn't checked systematically, but donors' levels deeper than 0.1 eV were 0.4 eV from measured ones on average, and anion vacancies' 0.6 eV; formation energies were 0.5 eV off for Schottky and Frenkel pairs, nearly all in halides, and a like calculation of neutral oxygen vacancies was 0.8 eV off."}}, "run_times": {"this_property": ["Our DFT code, r²SCAN single point, 2 runs (8 atoms): 7 s (36 k-points) and 17 s (140 k-points) on 4 vCPUs (Intel Xeon).", "Our DFT code, r²SCAN single point with band energies (8 atoms, 36 k-points, bands at 96 k-points): 14 s on 16 vCPUs (Intel Xeon).", "Our DFT code, r²SCAN single point with band energies, 2 runs (8 atoms): 12 s (36 k-points, bands at 21 k-points) and 13 s (72 k-points, bands at 4 k-points) on 4 vCPUs (Intel Xeon).", "Our DFT code, HSE06 single point with band energies (8 atoms, 48 k-points, bands at 1 k-point): 1.9 min on 16 vCPUs (Intel Xeon).", "Our DFT code, r²SCAN DFPT Γ-point phonons, permittivity and Born charges with their ground state (8 atoms, 80 k-points, 384-point k-mesh for the field's response in a reduced basis, 672-point k-mesh for the sum of the electric susceptibility): 9.0 min on 16 vCPUs (Intel Xeon).", "pydefect, finite-size charge corrections, 14 runs: 2 to 4 s each on 4 vCPUs (AMD EPYC), summing to 34 s.", "Its runs, timed or not, include those on the perfect crystal, and any on an element, but not those behind its hull of competing phases."]}}